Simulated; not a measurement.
{"formula": "Na5I4Br", "space_group": "I4/mmm", "property": "refractive index and optical absorption", "method": {"name": "r²SCAN+rVV10 by independent particles, moved to HSE06's gap, without excitons, local fields, phonons or spin–orbit coupling", "program": "dft", "known_error": "In our tests on 54 crystals with direct gaps over 1.2 eV, it missed the refractive index measured below the gap by 3% on average, while Abbe numbers were about a quarter too high, and absorption near the edge was often only half the measured."}, "notes": ["The onsets rest on HSE06's gap, which is too narrow in such halides, and leave out excitons, which lower a real edge and so take back part of that error. In our tests on five, that gap lay from 1.5 eV under the measured edge of absorption to 0.3 above it.", "The remaining notes are on the crystal's structure and ground state.", "The gap of a halide in r²SCAN+rVV10 is typically 25 to 35% too narrow, by our tests.", "With spin–orbit coupling a gap in r²SCAN+rVV10 is usually too narrow, so it needn't be nearer the real one than the gap without."], "caution": "Some of these results are doubtful; see the notes after them.", "values": {"refractive_index_at_long_wavelengths": 1.82, "electronic_permittivity": 3.31, "refractive_index_at_589_nm": 1.86, "refractive_index_at_589_nm_by_polarisation": {"across c": 1.87, "along c": 1.86}, "birefringence_at_long_wavelengths": 0.001, "birefringence_at_589_nm": 0.002, "abbe_number": 27, "onset_of_direct_absorption_at_1_per_μm_eV": 4.81, "onset_above_band_gap_eV": 0.04, "onset_of_direct_absorption_at_10_per_μm_eV": 5.8, "direct_absorption_at_589_nm_per_μm": 0, "efficiency_of_an_ideal_solar_cell_0.5_μm_thick_by_direct_absorption_percent": 0.0}, "structure": {"cell": {"a": 4.467, "c": 31.474}, "sites": [["Na", "2a", 0, 0, 0], ["Na", "4e", 0, 0, 0.2001], ["Na", "4e", 0, 0, 0.4057], ["I", "4e", 0, 0, 0.0981], ["I", "4e", 0, 0, 0.3017], ["Br", "2b", 0, 0, 0.5]], "relaxed_in": "r²SCAN+rVV10", "starting_structure": "a calculated one from the Alexandria database"}, "ground_state": {"method": "r²SCAN+rVV10", "program": "dft", "energy_above_hull_meV_per_atom": 11, "magnetic_order": "none"}, "notes_on_the_results": {"notes": ["Every transition is moved up by 0.35 eV, which makes the least direct gap 4.77 eV, as in HSE06. That is also its band gap.", "The transition across r²SCAN+rVV10's least direct gap, at Γ, is allowed: its Kane energy 2|p|²/m is 5.95 eV, as a mean over polarisations (8.9 across c and 0.00 along c). That is summed over the 2 transitions within about 0.03 eV of the lowest. Another strong transition lies only 0.06 eV higher, and isn't counted.", "The polarisations' onsets lie close together: their spread, from where one reaches 1 per μm to where all do, is 0.05 eV.", "Up to 12 eV, the mean ε₂, smoothed by 0.1 eV, has peaks of 9.0 at 7.3 eV and 6.3 at 8.7 eV.", "Spin–orbit coupling, which is left out, narrows the least direct gap by 0.36 eV, and may move the onsets by as much."]}, "run_times": {"this_property": ["HSE06 single point with band energies (10 atoms, 25 k-points, bands at 2 k-points): 13 s on 16 vCPUs (AMD EPYC).", "r²SCAN+rVV10 single point with independent-particle optics (10 atoms, 49 k-points, 115 bands, k·p interpolation between the k-points): 51 s on 4 vCPUs (AMD EPYC).", "r²SCAN+rVV10 single point with independent-particle optics (10 atoms, 49 k-points, 1 k-point for the optics, 27 empty bands): 19 s on 4 vCPUs (AMD EPYC).", "Together these used 8.1 vCPU-minutes."]}}